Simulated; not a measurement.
{"material": "amorphous SiO₂/largely crystalline HfO₂ with an oxide layer of 50% Pm and 50% Sm, at 10.9×10¹⁴ cations/cm²", "family": "thinner and thicker dipole layers between amorphous silica and largely crystalline hafnia", "design": {"dopant": "Pm", "codopant": "Sm", "share": 50, "cations": 12}, "added_cations_1e14_per_cm2": {"Pm": 5.44, "Sm": 5.44}, "method": "Learned potentials made this structure. NEP89 quenched the two films, and PET-MAD relaxed them, and then, with every mass set to 25 u, melted the middle of the stack at 5000 K, held it at 3200 K for 4.5 ps, cooled it to 1400 K in 9 ps and then to 100 K, and relaxed it. r²SCAN in our DFT code at 500 eV (PAW, Γ point, dipole correction) then relaxed it for up to 12 steps, towards 0.12 eV/Å. Atoms tagged 0 stayed where the potentials put them, and those tagged 2 moved as one body. The undoped stacks' and crystalline oxides' values were calculated beforehand in our DFT code, with the same PAW files. A threshold shift is the vacuum step of a blank, which is the same stack with a layer of HfO₂, less this stack's. The learned potential is poor for open 4f shells, so it melted La in place of Pm, and only the DFT relaxation tells the two apart. There Pm is trivalent, with its 4f electrons held in the core, so their levels are left out of the gap. The learned potential is poor for open 4f shells, so it melted Y in place of Sm, and only the DFT relaxation tells the two apart. There Sm is trivalent, with its 4f electrons held in the core, so their levels are left out of the gap. The blank's layer has as many cations as this one. What HSE06 adds to the blank is taken from a blank with eight. No cell was tested for whether bonds still join the silica to the hafnia.", "check_against_measurements": "At this dose the method failed its check. With La, Al and Y, mean shifts from the blank were 0.37 V off, where predicting no shift gives 0.29, though the three came out in the measured order. From the stack with no layer, which wasn't the check's zero, they were 0.20 V off. The measured values were interpolated or scaled from other doses, and the other elements and quantities are unchecked at this one. No measured shift was compared for Pm. No measured shift was compared for Sm.", "limits": "There is no silicon channel, gate metal or fixed charge, and the layer was put at the interface by hand. The potentials have no explicit long-range electrostatics. PET-MAD's energies favour large dipoles more than r²SCAN's do, so it probably exaggerates differences between layers. The slab's free faces can set its gap. The melt's height is fixed by an assumed volume for each oxide, which the added thickness mostly repeats.", "note": "This is one small glass. Its step scatters from glass to glass by 0.6 to 1.2 V, depending on the layer, so only the mean of many is a prediction. A state's shares are as our DFT code divides it among the atoms, and another division would give other shares.", "caution": "Some of these results are doubtful; see the notes after them.", "zero_of_the_shifts": "The blank only adds HfO₂ to HfO₂, which should shift nothing, yet its vacuum step lies 0.41 ± 0.05 V from that of the stack with no layer, for an unknown cause. So the zero of these shifts is unsure by about that much, and those from the blank were mostly more negative than the measured ones.", "threshold_shift_of_all_cells_V": {"mean": -0.766, "standard_error": 0.071, "cells": 128, "mean_from_the_stack_with_no_layer": -0.356}, "r2SCAN": {"vacuum_step_hafnia_less_silica_eV": -1.142, "slab_gap_eV": 4.157, "highest_filled_state_shares": {"O": 0.94, "Si": 0.0, "Hf": 0.03, "Sm": 0.01, "Pm": 0.02}, "lowest_empty_state_shares": {"O": 0.61, "Si": 0.03, "Hf": 0.13, "Sm": 0.11, "Pm": 0.13}, "threshold_shift_V": -0.714, "largest_force_left_eV_per_angstrom": 0.364, "dopants": {"Pm": {"effective_coordination_number": 5.23, "oxygen_bond_angstrom": 2.368, "share_of_its_oxygens_on_Si": 0.58, "share_of_its_oxygens_on_Hf": 0.29}, "Sm": {"effective_coordination_number": 5.8, "oxygen_bond_angstrom": 2.342, "share_of_its_oxygens_on_Si": 0.45, "share_of_its_oxygens_on_Hf": 0.45}}, "Si_O_Si_bridges": 39, "oxygens_on_one_Si": 18, "O_O_bonds": 0}, "structure_from_the_learned_potentials": {"cell_angstrom": [10.5, 10.5, 31.0], "elements": "O O Si O O Si O Si Si O O O Si O O O O O O O O O O Si O O O O O Si Si O Si Si O O O O Si O O O O Si Si O Si Si Si O O Si Si O Si O O O Si O O O Si O Si O O Si O O O Si O O Hf O O O Hf O Hf O O O O O O Hf O O Hf O O O O O Hf O Hf O Hf O Hf O Hf Hf O Hf Hf Hf O Hf O O Hf O O Hf O Hf O Hf O O O O O O O O Hf Hf O Hf O O O O Hf O Hf O O O Sm O Pm Pm Pm O Sm O Pm Sm O O O O O O O Sm O O O Sm O Pm Sm O Pm O O O", "tags": "101110010000011110111100011001100101111000100010100000101101001000011010121221211211122112111121122211222212222121212122112212211112111222211212111111111111111111111111111111", "positions_angstrom": [[6.824, 7.554, 11.454], [4.267, 9.809, 8.894], [2.326, 1.038, 11.996], [0.13, 3.347, 15.599], [2.827, 0.944, 10.425], [1.011, 0.326, 6.847], [6.202, 9.382, 6.974], [7.557, 0.188, 12.158], [4.406, 6.244, 7.316], [1.91, 1.123, 5.746], [3.037, 5.492, 7.706], [6.726, 3.792, 5.286], [10.164, 8.204, 6.734], [1.072, 6.381, 10.131], [6.257, 9.814, 12.743], [1.258, 4.383, 12.06], [8.533, 3.52, 11.579], [7.624, 4.59, 7.704], [2.279, 8.928, 10.452], [6.998, 1.379, 11.194], [3.138, 2.09, 12.948], [0.76, 1.2, 12.107], [8.337, 10.475, 7.964], [10.288, 6.881, 9.276], [7.386, 8.302, 9.013], [1.837, 3.989, 9.438], [8.358, 9.628, 11.187], [5.408, 3.419, 7.568], [9.9, 5.67, 8.27], [2.74, 8.607, 11.999], [5.785, 8.244, 12.563], [10.489, 1.35, 7.552], [3.357, 1.663, 6.272], [1.887, 5.059, 10.688], [8.288, 2.269, 6.633], [9.47, 9.188, 15.955], [4.313, 8.177, 11.958], [5.728, 3.816, 13.464], [7.966, 8.226, 10.498], [9.252, 4.658, 5.782], [2.946, 2.609, 7.553], [0.332, 9.541, 6.121], [3.276, 8.506, 15.554], [2.288, 4.052, 7.882], [7.985, 3.82, 6.314], [8.599, 2.178, 9.268], [7.703, 2.674, 10.511], [4.647, 9.438, 7.353], [2.77, 10.136, 9.457], [0.233, 6.815, 6.099], [1.908, 10.267, 8.071], [6.268, 4.406, 8.557], [8.918, 1.454, 7.871], [4.84, 5.424, 5.95], [6.058, 3.532, 15.058], [10.433, 8.205, 8.348], [3.416, 5.31, 11.161], [6.538, 3.766, 10.016], [7.622, 9.087, 7.628], [9.161, 7.138, 10.446], [4.16, 0.255, 6.5], [5.475, 5.844, 8.524], [9.007, 7.81, 16.629], [4.175, 7.852, 7.106], [10.364, 5.351, 6.738], [8.543, 8.26, 6.575], [1.026, 4.237, 6.881], [0.533, 6.463, 18.195], [5.75, 6.102, 20.036], [4.233, 2.712, 5.356], [8.405, 0.773, 13.376], [5.255, 3.833, 5.971], [0.743, 6.627, 19.808], [6.708, 0.817, 25.653], [6.995, 2.525, 21.596], [6.712, 4.316, 25.663], [1.457, 0.814, 25.654], [5.59, 7.75, 22.044], [2.753, 9.557, 25.285], [6.053, 10.023, 15.857], [7.081, 5.99, 21.565], [9.479, 2.564, 23.894], [4.851, 0.752, 18.355], [0.761, 4.394, 21.952], [8.059, 0.744, 21.625], [9.15, 7.816, 25.706], [6.757, 6.063, 23.702], [4.497, 4.331, 20.077], [3.209, 5.845, 20.417], [6.753, 9.566, 23.696], [1.645, 6.244, 21.616], [0.283, 0.801, 21.994], [5.547, 0.835, 22.058], [8.608, 6.071, 20.045], [6.758, 2.573, 23.7], [4.562, 8.054, 18.234], [9.192, 4.132, 19.586], [1.505, 6.06, 23.702], [2.755, 2.56, 25.288], [6.709, 7.818, 25.655], [6.988, 9.515, 21.642], [5.595, 4.316, 22.003], [8.005, 9.563, 25.28], [4.225, 9.559, 23.894], [0.091, 0.814, 24.18], [8.006, 2.562, 25.284], [5.539, 9.546, 20.252], [8.006, 6.063, 25.287], [2.754, 6.058, 25.289], [0.09, 7.813, 24.181], [3.899, 7.81, 25.712], [4.319, 0.848, 20.368], [3.903, 4.309, 25.714], [8.098, 9.282, 19.782], [5.34, 7.811, 24.184], [0.329, 9.522, 19.94], [4.228, 6.061, 23.901], [9.13, 4.497, 16.065], [1.457, 7.81, 25.657], [0.094, 4.314, 24.184], [3.049, 9.609, 19.907], [1.651, 9.638, 21.514], [9.15, 0.811, 25.705], [9.477, 9.564, 23.888], [2.762, 0.831, 21.711], [3.898, 0.805, 25.707], [1.508, 2.57, 23.701], [2.845, 7.924, 21.765], [7.874, 0.721, 17.759], [3.03, 2.889, 20.315], [4.373, 7.735, 20.357], [5.344, 4.313, 24.188], [4.519, 4.046, 18.113], [1.418, 2.475, 21.494], [0.13, 2.634, 19.893], [4.23, 2.563, 23.9], [1.504, 9.561, 23.698], [9.153, 4.312, 25.708], [5.339, 0.811, 24.182], [7.998, 2.512, 19.734], [9.498, 7.885, 20.325], [1.461, 4.313, 25.662], [0.287, 7.816, 22.018], [9.478, 6.063, 23.898], [1.72, 7.006, 14.967], [8.181, 4.203, 21.571], [10.233, 2.9, 13.15], [7.314, 5.31, 12.636], [5.284, 6.999, 16.128], [4.749, 2.711, 15.618], [8.019, 0.348, 15.562], [9.667, 6.515, 15.834], [2.702, 3.291, 16.745], [6.48, 2.508, 17.958], [8.165, 4.082, 17.822], [2.893, 5.172, 14.983], [0.07, 4.932, 17.964], [6.368, 4.984, 15.709], [5.598, 2.534, 20.109], [2.619, 1.0, 16.384], [1.716, 7.022, 17.28], [9.32, 0.731, 19.82], [7.344, 2.617, 15.563], [5.98, 7.27, 13.818], [2.82, 10.107, 12.722], [3.457, 4.255, 13.012], [8.127, 7.804, 21.861], [4.137, 0.372, 14.803], [6.385, 9.573, 18.145], [9.793, 7.595, 18.107], [2.567, 9.419, 17.643], [8.762, 4.64, 14.071], [1.874, 7.633, 12.904], [7.42, 7.764, 16.954]]}, "structure_after_r2SCAN": {"cell_angstrom": [10.5, 10.5, 31.0], "elements": "O O Si O O Si O Si Si O O O Si O O O O O O O O O O Si O O O O O Si Si O Si Si O O O O Si O O O O Si Si O Si Si Si O O Si Si O Si O O O Si O O O Si O Si O O Si O O O Si O O Hf O O O Hf O Hf O O O O O O Hf O O Hf O O O O O Hf O Hf O Hf O Hf O Hf Hf O Hf Hf Hf O Hf O O Hf O O Hf O Hf O Hf O O O O O O O O Hf Hf O Hf O O O O Hf O Hf O O O Sm O Pm Pm Pm O Sm O Pm Sm O O O O O O O Sm O O O Sm O Pm Sm O Pm O O O", "tags": "101110010000011110111100011001100101111000100010100000101101001000011010121221211211122112111121122211222212222121212122112212211112111222211212111111111111111111111111111111", "positions_angstrom": [[6.877, 7.618, 11.497], [4.267, 9.809, 8.894], [2.158, 1.123, 11.863], [0.357, 3.541, 15.262], [2.773, 0.971, 10.353], [1.011, 0.326, 6.847], [6.202, 9.382, 6.974], [7.71, 0.26, 12.071], [4.406, 6.244, 7.316], [1.91, 1.123, 5.746], [3.037, 5.492, 7.706], [6.726, 3.792, 5.286], [10.164, 8.204, 6.734], [1.09, 6.423, 10.087], [6.561, 9.846, 12.869], [1.145, 4.469, 12.001], [8.5, 3.605, 11.541], [7.624, 4.59, 7.704], [2.332, 8.918, 10.401], [6.993, 1.397, 11.151], [2.965, 2.166, 12.809], [0.602, 1.328, 11.899], [8.337, 10.475, 7.964], [10.288, 6.881, 9.276], [7.386, 8.302, 9.013], [1.798, 3.987, 9.422], [8.451, 9.675, 11.091], [5.408, 3.419, 7.568], [9.9, 5.67, 8.27], [2.791, 8.696, 11.952], [5.878, 8.349, 12.63], [10.489, 1.35, 7.552], [3.357, 1.663, 6.272], [1.859, 5.085, 10.644], [8.288, 2.269, 6.633], [9.267, 9.378, 15.884], [4.423, 8.541, 12.004], [5.668, 4.19, 13.341], [7.997, 8.252, 10.485], [9.252, 4.658, 5.782], [2.946, 2.609, 7.553], [0.332, 9.541, 6.121], [3.158, 8.769, 15.377], [2.288, 4.052, 7.882], [7.985, 3.82, 6.314], [8.599, 2.178, 9.268], [7.694, 2.709, 10.49], [4.647, 9.438, 7.353], [2.775, 10.145, 9.431], [0.233, 6.815, 6.099], [1.908, 10.267, 8.071], [6.268, 4.406, 8.557], [8.918, 1.454, 7.871], [4.84, 5.424, 5.95], [5.708, 3.685, 14.891], [10.433, 8.205, 8.348], [3.38, 5.334, 11.094], [6.516, 3.771, 10.009], [7.622, 9.087, 7.628], [9.158, 7.13, 10.45], [4.16, 0.255, 6.5], [5.475, 5.844, 8.524], [8.785, 7.956, 16.429], [4.175, 7.852, 7.106], [10.364, 5.351, 6.738], [8.543, 8.26, 6.575], [1.026, 4.237, 6.881], [0.429, 6.74, 18.016], [5.472, 6.186, 19.837], [4.233, 2.712, 5.356], [8.578, 0.966, 13.201], [5.255, 3.833, 5.971], [0.402, 6.649, 19.644], [6.426, 0.939, 25.45], [6.713, 2.671, 21.39], [6.429, 4.439, 25.46], [1.174, 0.937, 25.451], [5.31, 7.851, 21.833], [2.47, 9.68, 25.082], [5.63, 10.224, 15.674], [6.79, 6.125, 21.371], [9.196, 2.687, 23.691], [4.338, 0.753, 18.204], [0.403, 4.513, 21.729], [7.764, 0.894, 21.314], [8.867, 7.939, 25.503], [6.474, 6.186, 23.498], [4.208, 4.438, 19.903], [2.918, 5.959, 20.221], [6.47, 9.689, 23.493], [1.373, 6.357, 21.432], [-0.001, 0.924, 21.798], [5.283, 0.983, 21.875], [8.286, 6.19, 19.848], [6.475, 2.695, 23.496], [4.358, 8.115, 18.038], [9.067, 4.304, 19.581], [1.222, 6.183, 23.498], [2.472, 2.683, 25.084], [6.426, 7.94, 25.452], [6.718, 9.658, 21.432], [5.327, 4.42, 21.805], [7.722, 9.686, 25.077], [3.942, 9.682, 23.691], [-0.192, 0.937, 23.977], [7.723, 2.685, 25.081], [5.249, 9.68, 20.091], [7.723, 6.186, 25.084], [2.471, 6.181, 25.086], [-0.192, 7.936, 23.978], [3.616, 7.933, 25.509], [4.028, 0.98, 20.199], [3.62, 4.431, 25.51], [7.81, 9.368, 19.568], [5.057, 7.933, 23.981], [0.036, 9.592, 19.751], [3.945, 6.183, 23.698], [9.435, 4.73, 15.94], [1.174, 7.933, 25.454], [-0.189, 4.436, 23.981], [2.767, 9.654, 19.766], [1.358, 9.72, 21.31], [8.867, 0.933, 25.502], [9.194, 9.687, 23.685], [2.468, 0.913, 21.525], [3.615, 0.928, 25.504], [1.225, 2.693, 23.497], [2.56, 8.015, 21.606], [7.603, 0.957, 17.559], [2.803, 3.006, 20.267], [4.076, 7.855, 20.162], [5.062, 4.435, 23.985], [4.169, 4.141, 17.967], [1.147, 2.57, 21.337], [-0.04, 2.785, 19.672], [3.947, 2.686, 23.697], [1.221, 9.684, 23.495], [8.87, 4.434, 25.504], [5.056, 0.933, 23.979], [7.773, 2.828, 19.55], [9.196, 7.995, 20.135], [1.178, 4.436, 25.459], [0.004, 7.916, 21.821], [9.195, 6.186, 23.694], [1.533, 7.327, 14.897], [7.942, 4.351, 21.46], [10.18, 2.987, 13.027], [7.347, 5.379, 12.547], [4.979, 7.027, 15.991], [4.234, 2.984, 15.104], [7.675, 0.412, 15.285], [9.578, 6.776, 15.563], [2.461, 3.5, 16.522], [6.392, 2.967, 17.676], [8.397, 4.212, 17.572], [2.92, 5.595, 15.104], [0.369, 5.204, 17.489], [5.922, 4.903, 15.924], [5.357, 2.628, 19.862], [2.337, 1.186, 16.193], [1.531, 7.615, 17.279], [9.05, 0.862, 19.444], [6.812, 2.57, 15.3], [5.965, 7.292, 13.819], [2.578, 10.189, 12.652], [3.3, 4.41, 13.088], [7.847, 7.937, 21.679], [3.772, 0.577, 14.635], [6.101, 9.71, 17.924], [9.492, 7.609, 17.922], [2.599, 9.738, 17.468], [8.652, 4.665, 14.103], [2.017, 7.585, 12.756], [7.179, 7.854, 16.63]]}, "notes_on_the_results": {"known_limit": "Where our DFT code holds a lanthanide's 4f shell in the core, it uses pslibrary's PAW files with an added f projector. That projector was set by agreement with VASP, so a repeat in VASP isn't wholly independent. "}, "run_times": ["melt and quench of 2 cells with the learned potential PET-MAD, 64 runs (174 atoms): 3,325 to 5,804 s each on 4 vCPUs (AMD EPYC, Intel Xeon).", "r²SCAN relaxation in our DFT code, 128 runs (174 atoms): 193 to 1,130 s each on 16 vCPUs (AMD EPYC, Intel Xeon).", "HSE06 single point in our DFT code, 4 runs (174 atoms): 570 to 1,102 s each on 16 vCPUs (AMD EPYC, Intel Xeon)."]}